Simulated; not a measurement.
{"step": "CH3OH* → CH3* + OH*", "covered_by": "Me-amd*, 4 in the cell, or 2.4 a nm²", "abbreviations": {"Me-amd": "N,N'-dimethylacetamidinate, C4H9N2"}, "face": "Ru(10-15)", "about": "Part of a network of reactions for the thermal atomic layer deposition of Ru on itself. The slab was cut from the crystal at rev-vdW-DF2's lattice (a = 2.711, c = 4.276 Å), and is 7.2 Å thick, with its lowest 50% of atoms held. It has narrow (0001) terraces, between steps of both close-packed sorts. In rev-vdW-DF2's tests of this slab with Cl, CO and an adatom, a finer k-mesh than the energies' moved an energy of adsorption by up to 0.01 eV (0.6%), a wider cell (where the site was the same) by 0.01 eV (0.6%), and more held layers by 0.13 eV (7.0%), where the percentages are of those energies' mean size.", "method": "Plane-wave PAW DFT in our DFT code. rev-vdW-DF2 made the structures and vibrations, from starts that learned potentials proposed, and r²SCAN+rVV10, optB88-vdW and RPBE are single points on those structures. optB88-vdW is close kin to rev-vdW-DF2, so their agreement shows little. RPBE has no dispersion, so it binds large fragments too weakly, to the slab and to each other. A star marks what is adsorbed. Energies are electronic, with no zero-point energy unless they say so. PET-MAD ran with D3 dispersion. The slab is Ru100, with its lowest 50 atoms held, in a cell of 1.69 nm² by 25 Å, with a dipole correction. Its k-mesh is 2×2 shifted for structures and 2×2 shifted for energies, which are extrapolated from a Gaussian smearing of 0.2 eV. Each energy had a search for lower electronic states. rev-vdW-DF2's also tested for a magnet, and the other methods have spin only where it found one. In a bond or a structure the slab's atoms are marked (s) and the layer's (l), and z is from the slab's highest atom under the layer alone. Atoms count as bonded within 1.22 times the sum of their covalent radii plus 0.1 Å, and hollows of different stacking aren't told apart. Wavenumbers are with the slab held still, so by the reduced mass the stretch of a bond to one of its atoms is too low, by up to about half where that atom is much the lighter. The layer is held still too, so the stretch of a heavy atom's bond to one of its light atoms can be several times too low. The layer's copies are spectators, and whatever the equation names is added to them. Every structure has that same count, which stay whole on the slab but are arranged anew, and its energy is taken against the layer alone, as its own search arranged it, which needn't be the lowest way. What is added can squeeze the spectators into the rest of a small cell, which can cost more than on a wide face at this coverage. Only a metal atom that is added, bare or in a complex, may bond to spectators, and not if one of its ligands is their like. Any other bond to one counts as another species, and so as another step. Whether such a layer would form, or last at a process's temperature, isn't tested here. Each reactant and product is at its lowest found, in a cell of its own with the whole layer.", "the_layer_alone_in_rev-vdW-DF2": {"copies_by_their_bonds": {"N to 1 Ru (×2)": 4}}, "search": "The learned potential PET-MAD began 18 scans and 40 guesses with the bonds half made, tried tops in 112 further arrangements of the spectators, and refined the lowest. DFT tried 2 of its lowest paths, and a lower one may exist. Moves between sites, of the spectators too, are taken to be faster than the step.", "known_errors": ["Against 15 barriers of small molecules on Ru, Rh, Ir and NiAl, derived from measurements (three are those of functionals that match molecular beams, one of them RPBE), the mean absolute error was 0.41 eV (46% of the mean size) in rev-vdW-DF2, 0.50 (55%) in r²SCAN+rVV10, 0.35 (39%) in optB88-vdW and 0.16 (18%) in RPBE. On average rev-vdW-DF2 put the 7 from the gas 0.56 eV (77%) too low, the 5 splittings on the surface 0.29 eV (31%) too low and the 3 recombinations 0.28 eV (22%) too high. In rev-vdW-DF2, 29 differences between them of over 0.2 eV (0.87 on average) were 58% off, and 86% had the right sign. So rev-vdW-DF2 missed our pass mark (0.2 eV and 25%, with differences under 50% off and 85% right in sign). RPBE met it. Trends between faces are barely tested. No measured case had a halogen, a precursor or a large ligand, or was on Mo or a silicide.", "That check is of clean faces. Among spectators only two values were checked, water's binding among O on Ru and CO's barrier to burning among O on Rh (with 0.44 of a layer, against the measured 0.5), and the mean absolute error was 0.18 eV (20% of the mean size) in rev-vdW-DF2, 0.33 (37%) in r²SCAN+rVV10, 0.18 (21%) in optB88-vdW and 0.27 (30%) in RPBE. These are too few for a pass.", "A lower arrangement may exist. A fragment that is no step's reactant has seldom had such a start.", "Of 161 random states and tops on covered faces, a search twice as long from another seed found one lower by over 0.1 eV for 29 (18%), by 1.12 eV at most, and only a higher one for 25. It found one for 1 of the 2 that had none.", "In 14 random cases with no spin in the narrower cells, VASP's r²SCAN+rVV10 gave the saddles' heights over their two ends within 0.008 eV of this program's on average (1.0% of their mean size), and 0.04 eV at worst."], "outcome": "The top is a saddle that was converged on DFT's forces, with a negative curvature along its mode. DFT relaxations from its two sides gave the structures before and after it. Those could stop at 0.05 eV/Å, so either may be a shelf and no true minimum.", "top_above_the_reactants_eV": {"covered": {"rev-vdW-DF2": 1.46, "r²SCAN+rVV10": 1.39, "optB88-vdW": 1.45, "RPBE": 1.33, "range": "0.13 eV, 9% of their mean size (0.07 eV without RPBE)"}, "clean": {"rev-vdW-DF2": 1.18, "r²SCAN+rVV10": 1.24, "optB88-vdW": 1.22, "RPBE": 1.31}}, "top_above_the_free_molecule_eV": {"covered": {"rev-vdW-DF2": 0.77, "r²SCAN+rVV10": 0.55, "optB88-vdW": 0.67, "RPBE": 1.6, "range": "1.05 eV, 117% of their mean size (0.22 eV without RPBE)", "signs": "agree"}, "clean": {"rev-vdW-DF2": 0.16, "r²SCAN+rVV10": 0.04, "optB88-vdW": 0.18, "RPBE": 0.9}}, "top_above_the_products_eV": {"covered": {"rev-vdW-DF2": 2.3, "r²SCAN+rVV10": 2.37, "optB88-vdW": 2.13, "RPBE": 1.86, "range": "0.51 eV, 24% of their mean size (0.24 eV without RPBE)"}, "clean": {"rev-vdW-DF2": 2.53, "r²SCAN+rVV10": 2.73, "optB88-vdW": 2.53, "RPBE": 2.58}}, "reaction_energy_eV": {"covered": {"rev-vdW-DF2": -0.84, "r²SCAN+rVV10": -0.99, "optB88-vdW": -0.68, "RPBE": -0.53, "range": "0.46 eV, 61% of their mean size (0.31 eV without RPBE)", "signs": "agree"}, "clean": {"rev-vdW-DF2": -1.35, "r²SCAN+rVV10": -1.49, "optB88-vdW": -1.31, "RPBE": -1.27}}, "rise_of_the_top_from_the_clean_face_eV": {"rev-vdW-DF2": 0.61, "r²SCAN+rVV10": 0.51, "optB88-vdW": 0.5, "RPBE": 0.7, "range": "0.20 eV, 34% of their mean size (0.11 eV without RPBE)", "signs": "agree"}, "rates": {"about": "By transition-state theory, at kT/h over the highest in free energy of the top and the two sides, with no tunnelling, diffusion or count of equivalent paths. Where two fragments meet, a constant is per site, and is to be multiplied by both coverages. The adsorbate's atoms vibrate harmonically on a rigid slab, with imaginary modes and those under 50 cm⁻¹ raised to that, which understates the entropy of what is loosely bound. They leave out the layer's own vibrations and the entropy of its arrangements.", "°C": [200, 300, 400], "forward": {"rev-vdW-DF2_zero_point_change_to_the_top_eV": -0.16, "rev-vdW-DF2_prefactor_over_the_top_at_300_°C_per_s": "1.1e+13", "log10_rate_constant_per_s": {"rev-vdW-DF2": [-1.0, 1.6, 3.4], "r²SCAN+rVV10": [-0.2, 2.2, 3.9], "optB88-vdW": [-0.9, 1.6, 3.4], "RPBE": [0.4, 2.7, 4.3], "range": [1.4, 1.1, 0.9], "range_without_RPBE": [0.8, 0.6, 0.5]}}, "backward": {"rev-vdW-DF2_zero_point_change_to_the_top_eV": 0.03, "rev-vdW-DF2_prefactor_over_the_top_at_300_°C_per_s": "2.6e+13", "log10_rate_constant_per_s": {"rev-vdW-DF2": [-11.4, -7.0, -3.9], "r²SCAN+rVV10": [-12.2, -7.7, -4.5], "optB88-vdW": [-9.6, -5.6, -2.7], "RPBE": [-6.8, -3.2, -0.7], "range": [5.4, 4.5, 3.8], "range_without_RPBE": [2.6, 2.1, 1.8]}}, "from_the_gas": {"about": "Of an ideal gas that is trapped at every collision, and then either leaves or takes this step, on 15 sites a nm². It assumes a free way to where the path begins, which may be a ready hole in the layer, so the real chance may be orders of magnitude lower.", "collisions_per_site_and_s_at_10_Pa": [14000.0, 13000.0, 12000.0], "log10_chance_per_collision_if_the_way_in_is_free": {"rev-vdW-DF2": [-10.8, -9.4, -8.4], "r²SCAN+rVV10": [-8.5, -7.5, -6.7], "optB88-vdW": [-9.8, -8.6, -7.7], "RPBE": [-19.8, -16.8, -14.6], "range": [11.3, 9.3, 7.9], "range_without_RPBE": [2.3, 1.9, 1.7]}}}, "in_rev-vdW-DF2": {"apart": {"CH3OH*": "O to 1 Ru", "CH3*": "C to 3 Ru", "OH*": "O to 2 Ru"}, "along_the_path": {"before": {"eV_against_the_top_on_the_structures_mesh": -1.31, "parting_C1–O5_Å": 1.45, "bonded": "O to 1 Ru"}, "top": {"eV_against_the_top_on_the_structures_mesh": 0.0, "parting_C1–O5_Å": 2.12, "bonded": "O to 2 Ru"}, "after": {"eV_against_the_top_on_the_structures_mesh": -1.94, "parting_C1–O5_Å": 3.02, "bonded": "C to 1 Ru; O to 2 Ru"}}, "at_the_top": {"bonds_to_the_slab_Å": {"O5–Ru(s)": [2.16, 2.18]}, "own_bonds_Å": {"C1–H2": 1.09, "C1–H3": 1.09, "C1–H4": 1.09, "O5–H6": 0.99}, "bader_charge_e": -0.38, "bader_charges_e": {"C1": -0.05, "H2": 0.05, "H3": 0.01, "H4": 0.06, "O5": -0.98, "H6": 0.52}, "work_function_eV": {"the_layer_alone": 2.95, "with_it": 2.89}, "moment_of_the_cell_μB": 0.27, "wavenumbers_cm-1": "423i 82 116 171 190 272 298 499 622 644 788 868 1346 1357 2965 3114 3167 3359", "to_the_nearest_spectators_Å": ["O5–H(l) 2.43", "H2–N(l) 2.64", "H6–N(l) 2.92"], "structure_Å": "C1 0.00 0.00 1.93; H2 -0.96 -0.48 1.69; H3 0.59 -0.47 2.72; H4 0.08 1.08 1.79; O5 1.63 -0.41 0.63; H6 1.80 -1.37 0.83; Ru(s) 1.29 -0.52 -1.52; Ru(s) 3.35 0.58 -0.22; H(l) 2.73 1.26 2.02; N(l) -2.67 -2.45 2.03; N(l) 4.41 -2.21 1.83"}}, "notes": ["Some of the clean face's values are from a cell of another width.", "In RPBE the reactant lies above the free molecule at this structure, so barriers and rates from that state mean little there."], "run_times": ["a search for a fragment's layers with the learned potential PET-MAD (220 atoms): 7,335 s on 16 vCPUs (AMD EPYC).", "anneals by molecular dynamics, and relaxations with a learned potential, and not DFT (160 atoms): 135 s on one shared H100.", "relaxations with a learned potential, and not DFT (160 atoms): 3 s on one shared H100.", "rev-vdW-DF2 relaxation of a slab in our DFT code, 4 runs (160 atoms): 774 to 1,105 s each on 16 vCPUs (AMD EPYC).", "rev-vdW-DF2 single point on a slab in our DFT code, with a search for lower electronic states, 3 runs (160 to 166 atoms): 194 to 1,289 s each on 16 vCPUs (AMD EPYC, Intel Xeon).", "a search for a fragment's poses with the learned potential PET-MAD (106 atoms): 294 s on 16 vCPUs (Intel Xeon).", "a search for a step's saddles with the learned potential PET-MAD, 2 runs (106 to 166 atoms): 3,704 to 4,491 s each on 16 vCPUs (AMD EPYC, Intel Xeon).", "a search for a fragment's poses among spectators with the learned potential PET-MAD (166 atoms): 1,278 s on 16 vCPUs (Intel Xeon).", "rev-vdW-DF2 search for a saddle and its ends in our DFT code, with the learned potential PET-MAD choosing the steps (166 atoms): 3,846 s on 16 vCPUs (AMD EPYC).", "r²SCAN+rVV10 single point on a slab in our DFT code, with a search for lower electronic states, 2 runs (160 to 166 atoms): 316 to 3,718 s each on 16 vCPUs (AMD EPYC, Intel Xeon).", "optB88-vdW single point on a slab in our DFT code, with a search for lower electronic states, 2 runs (160 to 166 atoms): 80 to 915 s each on 16 vCPUs (AMD EPYC).", "RPBE single point on a slab in our DFT code, with a search for lower electronic states, 2 runs (160 to 166 atoms): 51 to 791 s each on 16 vCPUs (AMD EPYC, Intel Xeon).", "rev-vdW-DF2 force constants of an adsorbate by finite differences in our DFT code (166 atoms): 2,231 s on 16 vCPUs (AMD EPYC)."]}